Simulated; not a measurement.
{"formula": "PbPd2O4", "space_group": "I4_1/a", "property": "band gap", "method": {"name": "HSE06, without phonons or spin–orbit coupling, but for the values that name the coupling", "program": "dft", "known_error": "In our tests HSE06 closed several narrow gaps, of up to 0.3 eV, and an optical one of 0.75 eV. A zero can also be false where the real crystal has a lower symmetry."}, "notes": ["The calculation keeps the crystal's symmetry, so it could miss a gap that needs orbitals or charges to order, or atoms to pair."], "caution": "The crystal's structure or ground state is in some doubt; see the notes after the results.", "structure": {"origin_choice": 2, "cell": {"a": 5.83, "c": 10.066}, "sites": [["Pb", "4a", 0, 0.25, 0.125], ["Pd", "8d", 0, 0, 0.5], ["O", "16f", 0.1612, 0.0532, 0.3265]], "relaxed_in": "r²SCAN", "starting_structure": "a calculated one from the Materials Project"}, "values": {"band_gap_eV": 0.0, "band_gap_with_spin_orbit_eV": 0.0}, "ground_state": {"method": "r²SCAN", "program": "dft", "energy_above_hull_meV_per_atom": 1, "band_gap_eV": 0.0, "band_gap_with_spin_orbit_eV": 0.0, "magnetic_order": "none"}, "notes_on_the_results": {"notes": ["When HSE06 is made self-consistent with spin–orbit coupling, there is still no gap.", "The remaining notes are on the crystal's structure and ground state.", "Learned potentials relaxed some other structures of this formula and put them higher, and DFT didn't calculate them, so one may still be lower."]}, "run_times": {"this_property": ["HSE06 single point with band energies (14 atoms, 5×5×5 k-mesh, bands at 7 k-points): 2.5 min on 16 vCPUs (AMD EPYC).", "HSE06 single point (14 atoms, 5×5×5 k-mesh): 40 s on 16 vCPUs (AMD EPYC).", "r²SCAN+SOC single point with band energies (14 atoms, 6×6×6 k-mesh, with a search for the band edges over many further k-points): 22 s on 16 vCPUs (AMD EPYC).", "HSE06+SOC single point with band energies (14 atoms, 5×5×5 k-mesh, bands at 2 k-points): 5.0 min on 32 vCPUs (AMD EPYC).", "Together these used 3.6 vCPU-hours."]}}